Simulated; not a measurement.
{"formula": "Cs2PuBr4F2", "space_group": "C2/m", "property": "effective masses", "method": {"name": "r²SCAN+rVV10 without spin–orbit coupling or phonons, as the bare bands' conductivity masses, averaged over each edge's carriers at 300 K", "program": "The DFT code and BoltzTraP2 26.3.1", "known_error": "We have no test on magnets or on bands as narrow as its electrons', whose masses depend strongly on the functional, and whose real carriers often hop as small polarons."}, "notes": ["A carrier's mass is the harmonic mean over directions.", "The distance to the next band is the least at one k-point, among the states within 0.1 eV of the edge.", "A density-of-states mass is that of one band with both spins which would hold as many carriers.", "The moments are held in their order, which a real crystal may have lost at 300 K. Another order, even of nearly the same energy, can halve or double a heavy mass.", "Values are capped at 50 mₑ. A heavier mass is only rough, and the interpolation's noise can make it far too light.", "In reality an actinide's 5f bands are much changed by spin–orbit coupling and by correlation, which are left out, so the figures for any edge that is made of them are only a rough guide.", "Coordinates of k are in the reciprocal axes of the conventional cell.", "The remaining notes are on the crystal's structure and ground state.", "A partly filled 5f shell has several states in r²SCAN, and a calculation can end in one that is up to 0.1 eV per atom above the lowest, with another gap and another ranking of the magnetic orders.", "r²SCAN puts the filled 5f levels of plutonium too high and the empty ones too low, so the real gap may be much wider than r²SCAN's, as it was by 1.5 to 2 eV in our tests of three dioxides.", "r²SCAN+rVV10 can choose the wrong magnetic order, or give one to a crystal that really has none."], "caution": "Some of these results are doubtful; see the notes after them.", "values": {"electron_mass_mₑ": 27, "electron_masses_by_direction_mₑ": {"along b": 9.9, "at 17° from c": "over 50", "at 17° from the normal to the bc plane": "over 50"}, "electron_density_of_states_mass_mₑ": 13, "effective_density_of_conduction_states_at_300_K_per_cm3": 1.2e+21, "conduction_bottom_at": "zone-boundary point k = (0.5, 0.5, 0)", "distance_to_the_next_conduction_band_of_its_spin_eV": 0.07, "distance_to_the_conduction_bottom_of_the_other_spin_eV": 1.3, "hole_mass_mₑ": 2.0, "hole_masses_by_direction_mₑ": {"along b": 1.6, "at 29° from the normal to the ab plane": 1.7, "at 5° from [10−1]": 3.3}, "hole_density_of_states_mass_mₑ": 1.4, "effective_density_of_valence_states_at_300_K_per_cm3": 4.1e+19, "valence_top_at": "zone-boundary point k = (0, 0, 0.5)", "distance_to_the_next_valence_band_of_its_spin_eV": 0.03, "distance_to_the_valence_top_of_the_other_spin_eV": 0.42}, "structure": {"cell": {"a": 12.212, "b": 8.003, "c": 6.061, "beta": 101.95}, "sites": [["Cs", "4i", 0.3309, 0, 0.6713], ["Pu", "2a", 0, 0, 0], ["Br", "8j", 0.1002, 0.2556, 0.7986], ["F", "4i", 0.1374, 0, 0.2691]], "relaxed_in": "r²SCAN+rVV10", "starting_structure": "a calculated one from the Alexandria database"}, "ground_state": {"method": "r²SCAN+rVV10", "program": "dft", "energy_above_hull_meV_per_atom": 63, "magnetic_order": "ferromagnetic", "kind_of_order_is_decided_in_this_method": false}, "notes_on_the_results": {"notes": ["Electrons, whose edge lies at the zone-boundary point k = (0.5, 0.5, 0): 9.90 mₑ along b, 190 at 17° from c and 330 at 17° from the normal to the bc plane, with a harmonic mean of 27.5. Their density-of-states mass, that of one band with both spins which would hold as many carriers as all their valleys do, is 13.4 mₑ. At the edge's own wavevector, the next band of its spin lies 0.19 eV higher. Among the states within 0.1 eV of the edge, that vertical distance falls to about 0.07 eV. The other spin's edge lies about 1.30 eV higher.", "The gap of these bands, 1.24 eV, is well under HSE06's, 2.34, so their edges may be other states than the real ones, or have other shapes.", "The remaining notes are on the crystal's structure and ground state.", "The ground state's moments on plutonium are the spins alone, without the orbital moments that spin–orbit coupling brings. The real moments on plutonium, and their order, may be quite different, or they may vanish.", "The magnetic order is undecided, since the lowest states are too close to rank with confidence.", "The gap depends on the order: in r²SCAN+rVV10 and on the same k-points, another state, with opposed spins and no net moment, has a gap that is 0.10 eV wider."]}, "run_times": {"this_property": ["r²SCAN+rVV10 single point with band energies, 5 runs (9 atoms, 144 k-points, spin-polarised): from 47 s (bands at 57 k-points) to 4.1 min (bands at 320 k-points) on 16 vCPUs (Intel Xeon), summing to 9.3 min.", "BoltzTraP2, band interpolation and Boltzmann transport (9 atoms, 7 bands, 565 irreducible k-points): 8 s on 4 vCPUs (AMD EPYC).", "Together these used 2.5 vCPU-hours."]}}